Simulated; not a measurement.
{"formula": "Ba4Bi2As", "space_group": "C2/m", "property": "electric field gradients and quadrupole couplings", "method": {"name": "r²SCAN+rVV10", "program": "dft", "known_error": "In our tests on 74 crystals, none a known magnet or with a U, 83 quadrupole couplings lay typically 10% from the measured ones, but small ones can be far off, and in four salts with nearly degenerate d orbitals Fe's Mössbauer splittings were mostly 1.6 to 3 times too large."}, "notes": ["The gradients are for atoms at rest. Vzz is the tensor's principal value of largest size. A coupling is the size of eQVzz/h, for the isotope's tabulated quadrupole moment Q (Stone, IAEA, INDC(NDS)-0833, 2021, and for Bi arXiv:2503.19488). A site's number counts its element's sites in the structure's order. The gradients are calculated with harder PAW data than usual, which can change the gradients at elements other than Bi by about a tenth.", "Spin–orbit coupling is left out, which can move the gradients at and beside Bi. In our tests it moved some heavy elements' by next to nothing, and Bi's in Bi₂Se₃ by over half.", "The gradients are those of the magnetic state, whose order, uneven filling of the orbitals or slight distortion can give a site a gradient or an asymmetry that the structure's symmetry forbids. Where it makes a site's atoms differ, the largest is given. An NQR line leaves out the hyperfine field of that order, which would split it.", "The remaining notes are on the crystal's structure and ground state.", "The ground state leaves out spin–orbit coupling, which may narrow or close its gap.", "Without spin–orbit coupling, the gap in r²SCAN+rVV10 of a compound of Pb, Bi or Po can be far wider than the real one, as it is in PbTe and Bi₂Te₃.", "r²SCAN+rVV10 can choose the wrong magnetic order, or give one to a crystal that really has none."], "structure": {"cell": {"a": 12.903, "b": 5.101, "c": 9.687, "beta": 116.79}, "sites": [["Ba", "4i", 0.0777, 0, 0.3686], ["Ba", "4i", 0.3238, 0, 0.9311], ["Bi", "4i", 0.3542, 0, 0.3337], ["As", "2a", 0, 0, 0]], "relaxed_in": "r²SCAN+rVV10", "starting_structure": "a calculated one from the Alexandria database"}, "values": {"sites": {"Ba1": {"Vzz_1e21_V_per_m2": -8.37, "asymmetry": 0.15, "isotope": "137Ba", "quadrupole_coupling_size_MHz": 47.7, "highest_NQR_line_MHz": 24.0}, "Ba2": {"Vzz_1e21_V_per_m2": 14.5, "asymmetry": 0.07, "isotope": "137Ba", "quadrupole_coupling_size_MHz": 82.6, "highest_NQR_line_MHz": 41.3}, "Bi": {"Vzz_1e21_V_per_m2": 54.3, "asymmetry": 0.26, "Vzz_axis": "towards a neighbouring Bi", "isotope": "209Bi", "quadrupole_coupling_size_MHz": 554, "highest_NQR_line_MHz": 91.9}, "As": {"Vzz_1e21_V_per_m2": 6.64, "asymmetry": 0.04, "isotope": "75As", "quadrupole_coupling_size_MHz": 50.0, "highest_NQR_line_MHz": 25.0}}}, "ground_state": {"method": "r²SCAN+rVV10", "program": "dft", "energy_above_hull_meV_per_atom": 74, "magnetic_order": "antiferromagnetic"}, "notes_on_the_results": {"notes": ["By Löwdin's projections, Bi's p orbital along the axis of Vzz holds 1.08 electrons, and the two across it 1.35 each on average. These counts move charge from anions to cations, so they compare only between sites with like neighbours, and to about 0.03 electron. In our tests such counts followed large changes of a gradient, but not always those of about 10%."]}, "run_times": {"this_property": ["r²SCAN+rVV10 single point with electric field gradients (14 atoms, 192 k-points, spin-polarised, 800 eV cutoff): 5.3 min on 16 vCPUs (Intel Xeon).", "r²SCAN+rVV10 single point (14 atoms, 192 k-points, spin-polarised): 3.4 min on 16 vCPUs (Intel Xeon).", "Together these used 2.3 vCPU-hours."]}}